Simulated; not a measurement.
{"formula": "Ti2Ni3Rh3", "space_group": "Pmmm", "property": "Bader charges", "method": {"name": "r²SCAN, with Bader's analysis of the density", "program": "our DFT code", "known_error": "In our tests on over 100 crystals, our DFT code's and VASP's mean charges of an element differed by 0.01 e in the median, and by about 0.3 e at most, in perchlorates, where our DFT code's match a calculation with all the electrons."}, "notes": ["Sites are numbered by element in the order of the structure's list, and are given only where an element's atoms differ by 0.05 e or more.", "A Bader charge is not an oxidation state: in a salt it's usually smaller, and in an alloy it also counts how the atoms share the space.", "Our own script averages the atoms' charges, and gives any maximum of the density on a bond between two like atoms of a non-metal or metalloid to those atoms.", "Electrons between the atoms, as in an electride, count as an atom's unless the density has a maximum there.", "The remaining notes are on the crystal's structure and ground state.", "r²SCAN can give a metal moments that are too large, or that the real one lacks, and can choose the wrong order."], "values": {"mean_charges_e": {"Ti": 1.51, "Ni": -0.27, "Rh": -0.74}, "charges_of_unlike_sites_e": {"Ni1": -0.34, "Ni2": -0.23, "Rh1": -0.86, "Rh2": -0.69, "Rh3": -0.68}, "mean_basin_volumes_Å3": {"Ti": 8.9, "Ni": 12.1, "Rh": 16.1}}, "structure": {"cell": {"a": 3.736, "b": 3.808, "c": 7.198}, "sites": [["Ti", "2q", 0, 0, 0.2489], ["Ni", "1e", 0, 0.5, 0], ["Ni", "2t", 0.5, 0.5, 0.2444], ["Rh", "1b", 0.5, 0, 0], ["Rh", "1d", 0.5, 0, 0.5], ["Rh", "1g", 0, 0.5, 0.5]], "relaxed_in": "r²SCAN", "starting_structure": "a calculated one from the Alexandria database"}, "ground_state": {"method": "r²SCAN", "program": "our DFT code", "energy_above_hull_meV_per_atom": 5, "magnetic_order": "ferromagnetic"}, "run_times": {"this_property": ["Our DFT code, r²SCAN single point with Bader charges (8 atoms, 810 k-points, spin-polarised): 39 s on 16 vCPUs (AMD EPYC)."]}}